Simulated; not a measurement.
{"formula": "KAsH", "space_group": "C2/m", "property": "electric field gradients and quadrupole couplings", "method": {"name": "r²SCAN", "program": "dft", "known_error": "In our tests on 74 crystals, 83 quadrupole couplings of various elements lay typically 10% from the measured ones, and within 25% four times in five, though small ones can be far off."}, "notes": ["The gradients are for atoms at rest. Vzz is the tensor's principal value of largest size. A coupling is the size of eQVzz/h, for the isotope's tabulated quadrupole moment Q (Stone, IAEA, INDC(NDS)-0833, 2021).", "Our tests had no ²H."], "caution": "The crystal's structure or ground state is in some doubt; see the notes after the results.", "values": {"sites": {"K": {"Vzz_1e21_V_per_m2": 1.64, "asymmetry": 0.13, "isotope": "39K", "quadrupole_coupling_size_MHz": 2.39, "highest_NQR_line_MHz": 1.2}, "As": {"Vzz_1e21_V_per_m2": -36.2, "asymmetry": 0.36, "Vzz_axis": "along b", "isotope": "75As", "quadrupole_coupling_size_MHz": 272, "highest_NQR_line_MHz": 139}, "H": {"Vzz_1e21_V_per_m2": 1.33, "asymmetry": 0.14, "isotope": "2H", "quadrupole_coupling_size_MHz": 0.092, "highest_NQR_line_MHz": 0.072}}}, "structure": {"cell": {"a": 11.686, "b": 5.191, "c": 4.627, "beta": 93.26}, "sites": [["K", "4i", 0.1259, 0, 0.2241], ["As", "4i", 0.4183, 0, 0.3141], ["H", "4i", 0.3318, 0, 0.5537]], "relaxed_in": "r²SCAN", "starting_structure": "a calculated one from the Alexandria database"}, "ground_state": {"method": "r²SCAN", "program": "dft", "energy_above_hull_meV_per_atom": 21, "magnetic_order": "none"}, "notes_on_the_results": {"notes": ["By Löwdin's projections, As's p orbital along the axis of Vzz holds 1.82 electrons, and the two across it 1.04 each on average. These counts move charge from anions to cations, so they compare only between sites with like neighbours, and to about 0.03 electron. In our tests such counts followed large changes of a gradient, but not always those of about 10%.", "The remaining notes are on the crystal's structure and ground state.", "The crystal's relaxation began in space group P-1 with 6 atoms in the primitive cell, and ended within 0.03 Å of the higher symmetry of space group C2/m.", "In r²SCAN, a gap as narrow as this crystal's is often half the real one, or less."]}, "run_times": {"this_property": ["r²SCAN single point with electric field gradients (6 atoms, 280 k-points): 15 s on 4 vCPUs (Intel Xeon).", "r²SCAN single point (6 atoms, 280 k-points): 23 s on 4 vCPUs (Intel Xeon).", "Together these used 2.5 vCPU-minutes."]}}